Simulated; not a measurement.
{"formula": "Y2AlSiC", "space_group": "P2_1/m", "property": "orbital make-up of the electronic states", "method": {"name": "r²SCAN, with Löwdin's projections of the states", "program": "our DFT code", "known_error": "In our tests on 61 crystals, our DFT code and VASP agreed within 0.05 eV on a centre and 1 point on a share nine times in ten, but another choice of orbitals often changes a share by 10 to 60% of itself, and typically moves a centre by 0.1 eV, or by 0.3 for an early metal's d and 0.7 for a metal's p."}, "notes": ["Our DFT code projects the states on free atoms' orbitals, made orthogonal by Löwdin's method, and our own script averages over energy, so counts and shares are approximate.", "A shell's centre is the mean energy of the middle 80% of its filled states, over all its element's atoms, and its marks are the means around their 10% and 90% points. Its count includes its share of the bonds, so a formally empty shell has one too.", "Energies are from the Fermi level, and states are counted down to −17 eV. A shell may have gaps between its marks, so its centre is a mean and needn't be a level. Weight in a distant band can pull a mark far out, and the centre too.", "Densities of states are of both spins, and are converged to about 5%, except beside narrow peaks and in dips. Those at the Fermi level are averaged over about 0.1 eV, so beside a steep edge they take in its tail.", "The rest of the states lies in shells that aren't named, such as most elements' outer s, or in no orbital, as between the atoms. Most metals' empty p shells aren't projected on, so their neighbours' counts and shares take in part of that weight.", "The d shell of Y is wide enough to take in part of the neighbours' states, so its weight in the filled states and at the Fermi level can be too high."], "structure": {"cell": {"a": 6.627, "b": 3.838, "c": 8.088, "beta": 107.53}, "sites": [["Y", "2e", 0.1816, 0.25, 0.3822], ["Y", "2e", 0.2013, 0.25, 0.964], ["Al", "2e", 0.5257, 0.25, 0.7457], ["Si", "2e", 0.7086, 0.25, 0.3043], ["C", "2e", 0.8306, 0.25, 0.8284]], "relaxed_in": "r²SCAN", "starting_structure": "a calculated one from the Alexandria database"}, "values": {"filled_shells": {"Y 4d": {"electrons_per_atom": 2.0, "centre_eV": null, "lower_mark_eV": null, "upper_mark_eV": -0.4}, "Al 3p": {"electrons_per_atom": 2.0, "centre_eV": null, "lower_mark_eV": null, "upper_mark_eV": -1.1}, "Si 3p": {"electrons_per_atom": 3.2, "centre_eV": -2.61, "lower_mark_eV": -5.0, "upper_mark_eV": -1.3}, "C 2p": {"electrons_per_atom": 3.4, "centre_eV": -2.5, "lower_mark_eV": -4.2, "upper_mark_eV": -1.5}}, "states_at_the_fermi_level_per_eV_per_atom": 0.34, "mean_states_per_eV_per_atom_in_ranges_from_the_fermi_level": {"−1.5 to 0 eV": 0.25, "−0.3 to 0 eV": 0.35, "0 to 0.3 eV": 0.31, "0 to 1.5 eV": 0.36}, "shares_at_the_fermi_level_percent": {"Y 4d": 63, "Al 3p": 15, "Si 3p": 10, "C 2p": 6, "the rest": 6}, "states_at_the_fermi_level_per_eV_per_atom_of_its_element": {"Y 4d": 0.53, "Al 3p": 0.26, "Si 3p": 0.16, "C 2p": 0.1}}, "ground_state": {"method": "r²SCAN", "program": "our DFT code", "energy_above_hull_meV_per_atom": 63, "magnetic_order": "none"}, "notes_on_the_results": {"notes": ["Part of Y 4d lies far down, among the s bands, which pull its lower mark down to −7.8 eV, and can pull its centre too, which comes out at −2.60 eV, so neither is given as a value.", "Part of Al 3p lies far down, among the s bands, which pull its lower mark down to −9.3 eV, and can pull its centre too, which comes out at −4.15 eV, so neither is given as a value.", "Within 1.5 eV of the Fermi level the density of states, per eV and atom and averaged over about 0.1 eV, is highest (0.77) at the lower end of that range. Within 1.5 eV of the Fermi level it is lowest (0.070) at −0.90 eV."]}, "run_times": {"this_property": ["Our DFT code, r²SCAN single point with density of states (10 atoms, 270 k-points, 1,683-point k-mesh for the density of states): 25 s on 16 vCPUs (Intel Xeon)."]}}